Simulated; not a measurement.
{"material": "amorphous SiO₂/largely crystalline HfO₂ with an oxide layer of 50% Ce and 50% Te", "family": "dipole layers between amorphous silica and largely crystalline hafnia", "design": {"dopant": "Ce", "codopant": "Te", "share": 50}, "added_cations_1e14_per_cm2": {"Ce": 3.63, "Te": 3.63}, "method": "Learned potentials made this structure. NEP89 quenched the two films, and PET-MAD relaxed them, and then, with every mass set to 25 u, melted the middle of the stack at 5000 K, held it at 3200 K for 4.5 ps, cooled it to 1400 K in 9 ps and then to 100 K, and relaxed it. r²SCAN at 500 eV (PAW, Γ point, dipole correction) then relaxed it for up to 12 steps, towards 0.12 eV/Å. Atoms tagged 0 stayed where the potentials put them, and those tagged 2 moved as one body. The undoped stacks' and crystalline oxides' values were calculated beforehand in the DFT code, with the same PAW files. A threshold shift is the vacuum step of a blank, which is the same stack with a layer of HfO₂, less this stack's.", "check_against_measurements": "This method missed its check: for six elements, differences between mean shifts were 0.32 V off, where 0.25 was allowed and predicting no change gives 0.44. That supports a large change's direction, and not its size. The other quantities are unchecked. No measured shift was compared for Ce. No measured shift was compared for Te.", "limits": "There is no silicon channel, gate metal or fixed charge, and the layer was put at the interface by hand. The potentials have no explicit long-range electrostatics. PET-MAD's energies favour large dipoles more than r²SCAN's do, so it probably exaggerates differences between layers. The slab's free faces can set its gap. The melt's height is fixed by an assumed volume for each oxide, which the added thickness mostly repeats.", "note": "This is one small glass. Its step scatters from glass to glass by 0.6 to 1.2 V, depending on the layer, so only the mean of many is a prediction. A state's shares are as the DFT code divides it among the atoms, and another division would give other shares.", "zero_of_the_shifts": "The blank only adds HfO₂ to HfO₂, which should shift nothing, yet its vacuum step lies 0.26 ± 0.05 V from that of the stack with no layer, for an unknown cause. So the zero of these shifts is unsure by about that much, and those from the blank were mostly more negative than the measured ones.", "threshold_shift_of_all_cells_V": {"mean": -0.607, "standard_error": 0.07, "cells": 121, "mean_from_the_stack_with_no_layer": -0.352}, "r2SCAN": {"vacuum_step_hafnia_less_silica_eV": -0.839, "slab_gap_eV": 1.142, "highest_filled_state_shares": {"O": 0.95, "Si": 0.0, "Hf": 0.04, "Ce": 0.0, "Te": 0.0}, "lowest_empty_state_shares": {"O": 0.03, "Si": 0.0, "Hf": 0.0, "Ce": 0.97, "Te": 0.0}, "threshold_shift_V": -0.55, "largest_force_left_eV_per_angstrom": 0.107, "dopants": {"Ce": {"effective_coordination_number": 5.16, "oxygen_bond_angstrom": 2.233, "share_of_its_oxygens_on_Si": 0.36, "share_of_its_oxygens_on_Hf": 0.5}, "Te": {"effective_coordination_number": 3.25, "oxygen_bond_angstrom": 1.923, "share_of_its_oxygens_on_Si": 0.17, "share_of_its_oxygens_on_Hf": 0.42}}, "Si_O_Si_bridges": 43, "oxygens_on_one_Si": 10, "O_O_bonds": 0}, "structure_from_the_learned_potentials": {"cell_angstrom": [10.5, 10.5, 30.0], "elements": "O O O Si O O Si Si O O O O O O Si O O Si Si O O O Si O O Si Si Si Si O O O Si Si O O O O O O O O O Si O Si O O O O O O Si Si Si O Si O Si O Si O O Si O Si Si O O O O O O O Hf O O O Hf O O O Hf O O O O Hf Hf Hf O Hf Hf Hf O Hf Hf O Hf O Hf Hf O O O Hf Hf O O O O O Hf O O O Hf O O O Hf Hf O Hf O Hf Hf O O O O O O O O O Hf O O O O O O O Ce O O O Ce Ce O O O O O Te O Ce Te O O O O O Te O O Te", "tags": "001010111011001110000110000011110101011110001100110011000111111100001100212122211211121222112121112111212212211112122212222121111112221122221212111111111111111111111111", "positions_angstrom": [[1.993, 1.491, 8.948], [4.124, 2.274, 7.551], [4.558, 10.481, 15.544], [9.264, 4.665, 6.027], [8.685, 7.977, 13.11], [5.684, 2.677, 5.52], [6.138, 10.122, 8.824], [3.637, 4.168, 11.264], [8.691, 8.749, 10.007], [8.797, 4.752, 7.582], [6.865, 9.275, 11.847], [0.822, 5.864, 9.899], [2.145, 7.383, 8.011], [10.11, 0.345, 8.704], [6.428, 5.308, 10.731], [6.293, 8.861, 14.301], [3.417, 3.613, 9.766], [0.971, 0.713, 7.941], [4.201, 2.12, 5.946], [4.209, 0.537, 5.583], [8.827, 8.846, 6.037], [8.456, 9.159, 16.171], [10.088, 9.572, 10.021], [0.707, 1.694, 6.658], [6.186, 9.282, 6.016], [2.077, 8.446, 6.779], [9.853, 7.606, 6.347], [4.667, 9.713, 6.404], [5.313, 1.423, 15.543], [4.322, 10.015, 12.981], [8.549, 2.289, 12.302], [6.671, 4.736, 9.22], [0.854, 7.152, 8.976], [8.734, 3.639, 11.417], [7.365, 2.613, 7.651], [4.868, 5.257, 11.164], [4.688, 10.034, 7.993], [7.086, 6.766, 10.912], [0.48, 6.98, 12.289], [0.823, 8.561, 9.784], [3.815, 8.054, 14.967], [10.065, 7.369, 7.973], [2.804, 2.816, 5.373], [7.881, 3.848, 8.568], [6.011, 0.753, 9.979], [9.05, 1.453, 13.607], [1.689, 9.894, 7.383], [1.978, 3.761, 7.65], [4.09, 2.896, 12.144], [7.327, 4.396, 11.742], [3.549, 8.567, 6.103], [7.71, 10.076, 8.04], [4.68, 9.301, 14.419], [0.786, 5.583, 11.5], [2.926, 2.761, 8.518], [8.186, 3.61, 5.354], [1.425, 3.113, 6.264], [6.124, 8.627, 9.469], [7.551, 9.116, 13.329], [8.358, 10.496, 13.545], [7.237, 8.32, 10.565], [10.088, 4.492, 11.733], [8.701, 1.956, 15.088], [10.272, 8.396, 12.821], [9.304, 6.249, 5.61], [7.235, 2.443, 6.028], [7.643, 9.903, 6.429], [7.726, 0.898, 5.738], [8.75, 3.294, 9.831], [2.252, 4.905, 11.825], [0.268, 4.088, 5.694], [0.856, 7.983, 5.795], [8.385, 4.884, 24.594], [9.665, 8.342, 21.004], [1.841, 3.131, 24.218], [1.091, 10.076, 19.589], [8.383, 1.385, 24.589], [0.369, 10.132, 22.832], [9.756, 8.382, 23.119], [4.324, 1.456, 20.931], [7.009, 4.928, 20.76], [0.367, 3.134, 22.83], [7.101, 8.34, 17.617], [8.667, 8.942, 18.832], [5.096, 8.375, 17.391], [3.092, 10.139, 22.634], [9.733, 6.514, 19.004], [1.842, 10.132, 24.22], [1.842, 6.631, 24.213], [7.092, 6.632, 24.221], [1.8, 4.969, 20.423], [2.948, 3.18, 20.48], [4.508, 8.384, 23.116], [2.986, 10.323, 20.455], [3.136, 8.384, 24.586], [7.852, 9.913, 20.499], [8.19, 6.688, 20.504], [2.091, 4.806, 15.115], [7.088, 3.132, 24.218], [4.358, 4.853, 20.965], [8.048, 3.105, 20.572], [3.112, 6.636, 20.52], [0.693, 1.383, 24.646], [6.939, 6.592, 18.796], [3.136, 4.882, 24.584], [9.755, 1.382, 23.118], [0.284, 1.447, 19.383], [5.944, 8.386, 24.646], [5.618, 3.131, 22.828], [3.819, 0.277, 18.742], [9.473, 1.309, 20.913], [1.57, 5.596, 17.433], [5.54, 1.292, 19.003], [3.094, 6.634, 22.63], [7.106, 4.164, 15.982], [5.62, 6.634, 22.831], [4.503, 1.382, 23.118], [0.695, 4.885, 24.644], [1.954, 7.593, 19.24], [8.343, 10.133, 22.635], [7.091, 10.132, 24.218], [9.754, 4.883, 23.119], [8.386, 8.382, 24.592], [5.675, 4.971, 19.249], [0.695, 8.38, 24.644], [0.216, 4.779, 19.123], [0.114, 8.373, 19.104], [9.547, 4.834, 20.95], [10.318, 4.081, 14.392], [4.257, 3.271, 18.846], [1.544, 3.036, 18.764], [8.342, 6.632, 22.636], [0.37, 6.632, 22.824], [5.943, 4.882, 24.643], [6.517, 10.042, 18.86], [4.245, 2.643, 15.656], [4.507, 4.882, 23.114], [5.942, 1.382, 24.644], [3.089, 3.128, 22.631], [3.134, 1.384, 24.594], [3.887, 8.486, 20.977], [8.34, 3.136, 22.634], [9.927, 4.399, 17.031], [5.622, 10.133, 22.825], [3.362, 7.555, 17.113], [10.301, 9.647, 11.694], [1.797, 1.567, 20.816], [4.691, 5.425, 16.614], [2.982, 3.655, 16.95], [5.395, 1.125, 12.078], [6.037, 1.557, 14.08], [4.16, 6.283, 18.88], [0.342, 8.808, 14.267], [0.175, 1.44, 13.507], [6.818, 3.238, 18.831], [6.096, 5.588, 15.321], [9.786, 0.861, 17.688], [8.309, 2.661, 16.992], [10.167, 9.898, 15.967], [1.475, 2.286, 15.862], [6.213, 1.483, 16.915], [9.446, 3.117, 19.09], [0.608, 8.662, 17.076], [6.95, 1.348, 20.567], [1.343, 2.907, 14.1], [7.15, 6.89, 16.11], [6.999, 8.255, 20.979], [0.365, 5.49, 15.769]]}, "structure_after_r2SCAN": {"cell_angstrom": [10.5, 10.5, 30.0], "elements": "O O O Si O O Si Si O O O O O O Si O O Si Si O O O Si O O Si Si Si Si O O O Si Si O O O O O O O O O Si O Si O O O O O O Si Si Si O Si O Si O Si O O Si O Si Si O O O O O O O Hf O O O Hf O O O Hf O O O O Hf Hf Hf O Hf Hf Hf O Hf Hf O Hf O Hf Hf O O O Hf Hf O O O O O Hf O O O Hf O O O Hf Hf O Hf O Hf Hf O O O O O O O O O Hf O O O O O O O Ce O O O Ce Ce O O O O O Te O Ce Te O O O O O Te O O Te", "tags": "001010111011001110000110000011110101011110001100110011000111111100001100212122211211121222112121112111212212211112122212222121111112221122221212111111111111111111111111", "positions_angstrom": [[1.993, 1.491, 8.948], [4.124, 2.274, 7.551], [5.03, 10.756, 15.584], [9.264, 4.665, 6.027], [8.954, 8.075, 13.135], [5.684, 2.677, 5.52], [6.149, 10.142, 8.83], [3.742, 4.207, 11.228], [8.76, 8.754, 9.99], [8.797, 4.752, 7.582], [7.128, 9.409, 11.887], [0.87, 5.862, 9.885], [2.145, 7.383, 8.011], [10.11, 0.345, 8.704], [6.506, 5.365, 10.742], [6.668, 9.063, 14.363], [3.463, 3.601, 9.759], [0.971, 0.713, 7.941], [4.201, 2.12, 5.946], [4.209, 0.537, 5.583], [8.827, 8.846, 6.037], [9.106, 9.368, 16.119], [10.143, 9.595, 9.994], [0.707, 1.694, 6.658], [6.186, 9.282, 6.016], [2.077, 8.446, 6.779], [9.853, 7.606, 6.347], [4.667, 9.713, 6.404], [5.938, 1.609, 15.528], [4.677, 10.228, 13.044], [8.794, 2.34, 12.256], [6.718, 4.781, 9.23], [0.854, 7.152, 8.976], [8.842, 3.7, 11.388], [7.365, 2.613, 7.651], [4.934, 5.331, 11.121], [4.688, 10.034, 7.993], [7.159, 6.824, 10.975], [0.684, 7.044, 12.25], [0.858, 8.565, 9.756], [4.184, 8.329, 15.011], [10.065, 7.369, 7.973], [2.804, 2.816, 5.373], [7.881, 3.848, 8.568], [6.072, 0.828, 9.929], [9.418, 1.581, 13.557], [1.689, 9.894, 7.383], [1.978, 3.761, 7.65], [4.296, 2.979, 12.114], [7.399, 4.401, 11.723], [3.549, 8.567, 6.103], [7.71, 10.076, 8.04], [5.081, 9.552, 14.485], [0.891, 5.618, 11.492], [2.926, 2.761, 8.518], [8.186, 3.61, 5.354], [1.425, 3.113, 6.264], [6.145, 8.706, 9.589], [7.888, 9.279, 13.346], [8.782, 10.599, 13.546], [7.325, 8.385, 10.619], [10.142, 4.6, 11.74], [9.124, 2.145, 15.019], [10.52, 8.479, 12.768], [9.304, 6.249, 5.61], [7.235, 2.443, 6.028], [7.643, 9.903, 6.429], [7.726, 0.898, 5.738], [8.799, 3.322, 9.809], [2.345, 4.908, 11.795], [0.268, 4.088, 5.694], [0.856, 7.983, 5.795], [9.269, 5.124, 24.523], [10.512, 8.591, 20.921], [2.724, 3.371, 24.147], [1.921, 10.305, 19.447], [9.266, 1.625, 24.519], [1.253, 10.372, 22.762], [10.639, 8.622, 23.048], [5.158, 1.694, 20.853], [7.856, 5.139, 20.684], [1.251, 3.374, 22.76], [7.819, 8.552, 17.587], [9.444, 9.15, 18.766], [5.84, 8.619, 17.279], [3.976, 10.379, 22.564], [10.542, 6.739, 18.932], [2.725, 10.372, 24.149], [2.725, 6.871, 24.143], [7.976, 6.872, 24.151], [2.645, 5.185, 20.334], [3.778, 3.409, 20.416], [5.391, 8.624, 23.046], [3.786, 10.562, 20.393], [4.019, 8.624, 24.515], [8.68, 10.134, 20.458], [9.016, 6.912, 20.444], [2.731, 4.868, 14.998], [7.972, 3.371, 24.148], [5.205, 5.082, 20.894], [8.871, 3.303, 20.531], [3.942, 6.862, 20.46], [1.576, 1.623, 24.575], [7.733, 6.814, 18.75], [4.019, 5.121, 24.514], [10.639, 1.622, 23.048], [1.09, 1.67, 19.294], [6.828, 8.626, 24.576], [6.501, 3.371, 22.758], [4.603, 0.528, 18.684], [10.318, 1.533, 20.838], [2.37, 5.818, 17.312], [6.342, 1.5, 18.969], [3.978, 6.874, 22.56], [7.776, 4.409, 16.101], [6.504, 6.874, 22.761], [5.386, 1.621, 23.048], [1.578, 5.125, 24.573], [2.724, 7.771, 19.176], [9.227, 10.372, 22.564], [7.974, 10.372, 24.148], [10.637, 5.123, 23.048], [9.269, 8.622, 24.521], [6.494, 5.172, 19.195], [1.578, 8.62, 24.574], [1.019, 5.014, 19.087], [0.891, 8.611, 19.02], [10.404, 5.082, 20.887], [10.907, 4.26, 14.379], [5.041, 3.53, 18.749], [2.338, 3.259, 18.682], [9.226, 6.872, 22.565], [1.254, 6.872, 22.754], [6.827, 5.122, 24.572], [7.301, 10.256, 18.834], [4.963, 2.906, 15.587], [5.39, 5.122, 23.044], [6.825, 1.622, 24.574], [3.972, 3.368, 22.561], [4.018, 1.624, 24.524], [4.688, 8.722, 20.876], [9.223, 3.376, 22.564], [10.717, 4.618, 16.995], [6.505, 10.373, 22.755], [4.076, 7.742, 17.138], [10.444, 9.724, 11.636], [2.608, 1.803, 20.736], [5.333, 5.679, 16.474], [3.675, 3.865, 16.878], [5.7, 1.28, 12.06], [6.542, 1.637, 14.001], [5.001, 6.526, 18.83], [0.73, 8.909, 14.152], [0.544, 1.614, 13.414], [7.614, 3.405, 18.795], [6.813, 5.766, 15.281], [10.476, 1.132, 17.631], [9.077, 2.868, 16.971], [10.814, 10.03, 15.827], [2.075, 2.399, 15.807], [6.895, 1.665, 16.848], [10.254, 3.356, 19.047], [1.269, 8.843, 16.95], [7.782, 1.562, 20.538], [1.831, 2.981, 14.06], [7.81, 7.11, 16.036], [7.842, 8.477, 20.944], [1.096, 5.665, 15.678]]}, "run_times": ["melt and quench of 2 cells with the learned potential PET-MAD, 64 runs (168 atoms): 3,313 to 7,117 s each on 4 vCPUs (AMD EPYC).", "r²SCAN relaxation, 127 runs (168 atoms): 425 to 18,325 s each on 16 vCPUs (AMD EPYC, Intel Xeon).", "HSE06 single point, 4 runs (168 atoms): 764 to 3,109 s each on 16 vCPUs (AMD EPYC, Intel Xeon)."]}